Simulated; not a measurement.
{"series": "On fluorides and fluorinated surfaces, a metal atom takes 1 OH in exchange for the surface's halide", "what_changes": "the surface", "about": "These values are gathered from the members' own records, and the series may have further members that aren't given here. A pair of members is compared in the methods that have both. The methods disagree on it if two put it in opposite orders, each by more than any stated margin, and it's otherwise too close to tell if one is within that margin. Signs are counted likewise. A percentage is null where the mean size is within the margin. Agreement between methods doesn't show that they're right.", "quantities": [{"quantity": "the energy to take up the last ligand from its acid, in eV", "methods_and_checks": ["A model of a step in thermal atomic layer etching. Materials and reagents are varied systematically, so this pair needn't be a known or workable etch. Each value is the energy of its equation's right side less the left, so a large positive one is a very unfavourable step. What isn't in square brackets is a gas. Each gas is the one written molecule, though some would condense or form dimers, as those of Al and Ga do strongly. Plane-wave PAW DFT, with no zero-point terms. Learned potentials proposed the structures, r²SCAN+rVV10 converged them, and any other method is a single point on those. RPBE has no dispersion term, so can put a state that dispersion binds, as it does a large adsorbed molecule, far too high. This sort missed our check against the temperatures at which chlorosilanes and TiCl₄ begin to etch fluoride powders, which tests only an order. Over 17 cases, the energy of an atom's whole removal from one flat face in r²SCAN+rVV10 put 28 of 38 like pairs (74%) in the measured order, where the mark was 75% and chance gives 50%. Those cases rest on seven slabs, and no other ligand or sort of surface was tested. With two or more ligands on the atom, one search alone can miss a far lower form. "], "members": [{"member": "GaF₃(01-12) at its fivefold site", "note": "[surface] + H₂O → [Ga with 1 OH] + HF.", "r²SCAN+rVV10": -0.28, "HSE06-D3(BJ)": -0.33, "rev-vdW-DF2": -0.33, "RPBE": -0.17, "ωB97M-V": -0.32}, {"member": "HfF₄(100)", "note": "[surface] + H₂O → [Hf with 1 OH] + HF.", "r²SCAN+rVV10": 0.19, "HSE06-D3(BJ)": 0.15, "rev-vdW-DF2": 0.18, "RPBE": 0.27, "ωB97M-V": 0.18}, {"member": "InF₃(01-12)", "note": "[surface] + H₂O → [In with 1 OH] + HF. With 1 OH, 1 OH lies under the surface, and no way there was calculated. So that state's energy isn't that of binding on top.", "r²SCAN+rVV10": 0.1, "HSE06-D3(BJ)": 0.06, "rev-vdW-DF2": 0.06, "RPBE": 0.3, "ωB97M-V": 0.06}, {"member": "LaF₃(0001)", "note": "[surface] + H₂O → [La with 1 OH] + HF.", "r²SCAN+rVV10": 0.63, "HSE06-D3(BJ)": 0.58, "rev-vdW-DF2": 0.58, "RPBE": 0.68, "ωB97M-V": 0.56}, {"member": "LiF(100)", "note": "[surface] + H₂O → [Li with 1 OH] + HF.", "r²SCAN+rVV10": 1.01, "HSE06-D3(BJ)": 0.93, "rev-vdW-DF2": 0.99, "RPBE": 1.07, "ωB97M-V": 0.97}, {"member": "MgF₂(110)", "note": "[surface] + H₂O → [Mg with 1 OH] + HF.", "r²SCAN+rVV10": 0.58, "HSE06-D3(BJ)": 0.53, "rev-vdW-DF2": 0.55, "ωB97M-V": 0.54}, {"member": "ScF₃(100) at its fivefold site", "note": "[surface] + H₂O → [Sc with 1 OH] + HF. Its own record lists a doubt.", "r²SCAN+rVV10": 0.45, "HSE06-D3(BJ)": 0.53, "rev-vdW-DF2": 0.47, "RPBE": 0.65}, {"member": "SnF₄(001)", "note": "[surface] + H₂O → [Sn with 1 OH] + HF.", "r²SCAN+rVV10": -0.07, "HSE06-D3(BJ)": -0.12, "rev-vdW-DF2": -0.12, "RPBE": 0.0, "ωB97M-V": -0.11}, {"member": "ZnF₂(110)", "note": "[surface] + H₂O → [Zn with 1 OH] + HF.", "r²SCAN+rVV10": 0.05, "HSE06-D3(BJ)": 0.02, "rev-vdW-DF2": -0.03, "RPBE": 0.1, "ωB97M-V": 0.03}, {"member": "fluorinated bixbyite In₂O₃(111), with 3.4 F per nm²", "note": "[surface] + H₂O → [In with 1 OH] + HF.", "HSE06-D3(BJ)": 0.09, "rev-vdW-DF2": 0.1, "RPBE": 0.21, "ωB97M-V": 0.12}, {"member": "fluorinated monoclinic HfO₂(-111), with 18.3 F per nm²", "note": "[surface] + H₂O → [Hf with 1 OH] + HF. It starts from a rebuilt surface, 1.19 eV below the prepared one in r²SCAN+rVV10, in which the Hf atom has already come out onto the surface, 6.3 Å from its site, and has 6 F as neighbours. An O and an F have also traded sites 8 Å from that atom, which gives 0.2 eV of that gain. With 1 OH, 1 of the surface's own O has changed site. That state's energy includes this, on which the methods can differ much. With 1 OH, the Hf atom has moved 6.5 Å from its place in the rebuilt surface. The whole face can rebuild to a lower form. Its own record lists a doubt.", "HSE06-D3(BJ)": 0.26, "rev-vdW-DF2": 0.35, "RPBE": 1.23, "ωB97M-V": 0.04}, {"member": "fluorinated monoclinic ZrO₂(-111), with 18.0 F per nm²", "note": "[surface] + H₂O → [Zr with 1 OH] + HF. It starts from a rebuilt surface, 0.85 eV below the prepared one in r²SCAN+rVV10, in which the Zr atom has already come out onto the surface, 6.4 Å from its site, and has 6 F as neighbours. An O and an F have also traded sites 8 Å from that atom, which gives 0.2 eV of that gain. With 1 OH, 1 of the surface's own O has changed site. That state's energy includes this, on which the methods can differ much. With 1 OH, the Zr atom has sunk back towards the slab, which undoes part of the rebuilding. The whole face can rebuild to a lower form. Its own record lists a doubt.", "r²SCAN+rVV10": 0.09, "HSE06-D3(BJ)": 0.3, "rev-vdW-DF2": 0.57, "RPBE": 2.49, "ωB97M-V": 0.08}, {"member": "fluorinated wurtzite ZnO(10-10), with 11.9 F per nm²", "note": "[surface] + H₂O → [Zn with 1 OH] + HF. The whole face can rebuild to a lower form.", "r²SCAN+rVV10": 0.01, "HSE06-D3(BJ)": -0.02, "rev-vdW-DF2": -0.03, "RPBE": 0.08, "ωB97M-V": -0.02}, {"member": "fluorinated α-Al₂O₃(0001), with 10.2 F per nm²", "note": "[surface] + H₂O → [Al with 1 OH] + HF. It starts from a rebuilt surface, 0.97 eV below the prepared one in r²SCAN+rVV10, in which the Al atom has moved 5.5 Å and has 3 F and 3 O as neighbours. Its own record lists a doubt.", "HSE06-D3(BJ)": -0.2, "rev-vdW-DF2": -0.15, "RPBE": -0.05, "ωB97M-V": -0.17}, {"member": "fluorinated α-Al₂O₃(0001), with 15.3 F per nm²", "note": "[surface] + H₂O → [Al with 1 OH] + HF. Its own record lists a doubt.", "r²SCAN+rVV10": 0.29, "HSE06-D3(BJ)": 0.22, "rev-vdW-DF2": 0.27, "RPBE": 0.41, "ωB97M-V": 0.25}, {"member": "fluorinated β-Ga₂O₃(010), with 11.6 F per nm²", "note": "[surface] + H₂O → [Ga with 1 OH] + HF. The whole face can rebuild to a lower form.", "r²SCAN+rVV10": -0.08, "rev-vdW-DF2": -0.12, "RPBE": -0.03, "ωB97M-V": -0.1}, {"member": "α-AlF₃(01-12) at its fivefold site", "note": "[surface] + H₂O → [Al with 1 OH] + HF.", "r²SCAN+rVV10": 0.09, "HSE06-D3(BJ)": 0.06, "rev-vdW-DF2": 0.04, "RPBE": 0.17, "ωB97M-V": 0.05}, {"member": "α-AlF₃(01-12) at its sixfold site", "note": "[surface] + H₂O → [Al with 1 OH] + HF.", "r²SCAN+rVV10": 0.09, "HSE06-D3(BJ)": 0.06, "rev-vdW-DF2": 0.04, "RPBE": 0.18, "ωB97M-V": 0.05}, {"member": "α-AlF₃(01-12) with one added AlF₃ unit", "note": "[surface] + H₂O → [Al with 1 OH] + HF. With 1 OH, the Al atom has moved 3.4 Å from its site.", "r²SCAN+rVV10": -0.02, "HSE06-D3(BJ)": -0.04, "rev-vdW-DF2": -0.05, "RPBE": 0.09, "ωB97M-V": -0.06}, {"member": "α-cristobalite SiO₂(101) with 4.9 F per nm²", "note": "[surface] + H₂O → [Si with 1 OH] + HF.", "rev-vdW-DF2": 0.32, "RPBE": 0.38, "ωB97M-V": 0.33}, {"member": "β-Si₃N₄(0001) with 6.0 F and 6.0 NH per nm²", "note": "[surface] + H₂O → [Si with 1 OH] + HF. Its own record lists a doubt.", "r²SCAN+rVV10": 0.42, "HSE06-D3(BJ)": 0.37, "rev-vdW-DF2": 0.39, "RPBE": 0.49, "ωB97M-V": 0.4}, {"member": "β-ZrF₄(100)", "note": "[surface] + H₂O → [Zr with 1 OH] + HF.", "r²SCAN+rVV10": 0.27, "HSE06-D3(BJ)": 0.22, "rev-vdW-DF2": 0.25, "RPBE": 0.34, "ωB97M-V": 0.25}, {"member": "β-ZrF₄(100) with one added ZrF₄ unit", "note": "[surface] + H₂O → [Zr with 1 OH] + HF. It starts from a rebuilt surface, 0.06 eV below the prepared one in r²SCAN+rVV10, in which the Zr atom has 6 F as neighbours. HSE06-D3(BJ), rev-vdW-DF2 and above all RPBE put the prepared surface below the rebuilt one, which shifts their values wherever only one side is rebuilt. With 1 OH, 1 of the surface's own F has gone to a new site, and that state's energy includes this, on which the methods can differ much.", "r²SCAN+rVV10": 0.15, "ωB97M-V": 0.12}]}, {"quantity": "the energy for the atom to leave with its ligands, in eV", "methods_and_checks": ["A model of a step in thermal atomic layer etching. Materials and reagents are varied systematically, so this pair needn't be a known or workable etch. Each value is the energy of its equation's right side less the left, so a large positive one is a very unfavourable step. What isn't in square brackets is a gas. Each gas is the one written molecule, though some would condense or form dimers, as those of Al and Ga do strongly. Plane-wave PAW DFT, with no zero-point terms. Learned potentials proposed the structures, r²SCAN+rVV10 converged them, and any other method is a single point on those. RPBE has no dispersion term, so can put a state that dispersion binds, as it does a large adsorbed molecule, far too high. This sort missed our check against the temperatures at which chlorosilanes and TiCl₄ begin to etch fluoride powders, which tests only an order. Over 17 cases, the energy of an atom's whole removal from one flat face in r²SCAN+rVV10 put 28 of 38 like pairs (74%) in the measured order, where the mark was 75% and chance gives 50%. Those cases rest on seven slabs, and no other ligand or sort of surface was tested. With two or more ligands on the atom, one search alone can miss a far lower form. "], "members": [{"member": "GaF₃(01-12) at its fivefold site", "note": "[Ga with 1 OH] → [vacancy] + GaF₂(OH). In r²SCAN+rVV10 the vacancy can heal by 1.1 eV.", "r²SCAN+rVV10": 5.21, "HSE06-D3(BJ)": 4.71, "rev-vdW-DF2": 4.21, "RPBE": 2.63, "ωB97M-V": 5.02}, {"member": "HfF₄(100)", "note": "[Hf with 1 OH] → [vacancy] + HfF₃(OH).", "r²SCAN+rVV10": 3.95, "HSE06-D3(BJ)": 3.53, "rev-vdW-DF2": 2.99, "RPBE": 1.07, "ωB97M-V": 3.96}, {"member": "InF₃(01-12)", "note": "[In with 1 OH] → [vacancy] + InF₂(OH). With 1 OH, 1 OH lies under the surface, and no way there was calculated. So that state's energy isn't that of binding on top.", "r²SCAN+rVV10": 5.0, "HSE06-D3(BJ)": 4.56, "rev-vdW-DF2": 3.98, "RPBE": 2.44, "ωB97M-V": 4.85}, {"member": "LaF₃(0001)", "note": "[La with 1 OH] → [vacancy] + LaF₂(OH).", "r²SCAN+rVV10": 6.39, "HSE06-D3(BJ)": 5.97, "rev-vdW-DF2": 5.42, "RPBE": 3.09, "ωB97M-V": 6.62}, {"member": "LiF(100)", "note": "[Li with 1 OH] → [vacancy] + Li(OH).", "r²SCAN+rVV10": 3.94, "HSE06-D3(BJ)": 4.06, "rev-vdW-DF2": 3.54, "RPBE": 2.95, "ωB97M-V": 3.85}, {"member": "MgF₂(110)", "note": "[Mg with 1 OH] → [vacancy] + MgF(OH). In r²SCAN+rVV10 the vacancy can heal by 1.0 eV.", "r²SCAN+rVV10": 6.29, "HSE06-D3(BJ)": 6.07, "rev-vdW-DF2": 5.54, "RPBE": 4.42, "ωB97M-V": 6.06}, {"member": "ScF₃(100) at its fivefold site", "note": "[Sc with 1 OH] → [vacancy] + ScF₂(OH). In r²SCAN+rVV10 the vacancy can heal by 0.5 eV. Its own record lists a doubt.", "r²SCAN+rVV10": 5.19, "HSE06-D3(BJ)": 5.56, "rev-vdW-DF2": 4.89, "RPBE": 4.54, "ωB97M-V": 5.28}, {"member": "SnF₄(001)", "note": "[Sn with 1 OH] → [vacancy] + SnF₃(OH).", "r²SCAN+rVV10": 4.85, "HSE06-D3(BJ)": 4.34, "rev-vdW-DF2": 3.58, "RPBE": 1.69, "ωB97M-V": 4.6}, {"member": "ZnF₂(110)", "note": "[Zn with 1 OH] → [vacancy] + ZnF(OH). In r²SCAN+rVV10 the vacancy can heal by 0.7 eV.", "r²SCAN+rVV10": 4.27, "HSE06-D3(BJ)": 3.85, "rev-vdW-DF2": 3.38, "RPBE": 2.02, "ωB97M-V": 4.12}, {"member": "fluorinated bixbyite In₂O₃(111), with 3.4 F per nm²", "note": "[In with 1 OH] → [vacancy] + InF₂(OH).", "r²SCAN+rVV10": 6.75, "HSE06-D3(BJ)": 6.29, "rev-vdW-DF2": 5.64, "RPBE": 3.91, "ωB97M-V": 6.8}, {"member": "fluorinated monoclinic HfO₂(-111), with 18.3 F per nm²", "note": "[Hf with 1 OH] → [vacancy] + HfF₃(OH). It starts from a rebuilt surface, 1.19 eV below the prepared one in r²SCAN+rVV10, in which the Hf atom has already come out onto the surface, 6.3 Å from its site, and has 6 F as neighbours. An O and an F have also traded sites 8 Å from that atom, which gives 0.2 eV of that gain. With 1 OH, 1 of the surface's own O has changed site. That state's energy includes this, on which the methods can differ much. With 1 OH, the Hf atom has moved 6.5 Å from its place in the rebuilt surface. The whole face can rebuild to a lower form. Its own record lists a doubt.", "r²SCAN+rVV10": 3.13, "HSE06-D3(BJ)": 2.78, "rev-vdW-DF2": 2.31, "RPBE": 0.33, "ωB97M-V": 3.27}, {"member": "fluorinated monoclinic ZrO₂(-111), with 18.0 F per nm²", "note": "[Zr with 1 OH] → [vacancy] + ZrF₃(OH). It starts from a rebuilt surface, 0.85 eV below the prepared one in r²SCAN+rVV10, in which the Zr atom has already come out onto the surface, 6.4 Å from its site, and has 6 F as neighbours. An O and an F have also traded sites 8 Å from that atom, which gives 0.2 eV of that gain. With 1 OH, 1 of the surface's own O has changed site. That state's energy includes this, on which the methods can differ much. With 1 OH, the Zr atom has sunk back towards the slab, which undoes part of the rebuilding. The whole face can rebuild to a lower form. Its own record lists a doubt.", "r²SCAN+rVV10": 3.1, "HSE06-D3(BJ)": 2.64, "rev-vdW-DF2": 2.03, "RPBE": -1.04, "ωB97M-V": 3.1}, {"member": "fluorinated wurtzite ZnO(10-10), with 11.9 F per nm²", "note": "[Zn with 1 OH] → [vacancy] + ZnF(OH). Around the vacancy, 1 of the surface's own O has changed site. That state's energy includes this, on which the methods can differ much. The whole face can rebuild to a lower form.", "r²SCAN+rVV10": 3.04, "HSE06-D3(BJ)": 2.9, "rev-vdW-DF2": 2.51, "RPBE": 1.62, "ωB97M-V": 2.99}, {"member": "fluorinated α-Al₂O₃(0001), with 10.2 F per nm²", "note": "[Al with 1 OH] → [vacancy] + AlF₂(OH). It starts from a rebuilt surface, 0.97 eV below the prepared one in r²SCAN+rVV10, in which the Al atom has moved 5.5 Å and has 3 F and 3 O as neighbours. Its own record lists a doubt.", "r²SCAN+rVV10": 5.05, "HSE06-D3(BJ)": 4.92, "rev-vdW-DF2": 4.47, "RPBE": 3.37, "ωB97M-V": 4.91}, {"member": "fluorinated α-Al₂O₃(0001), with 15.3 F per nm²", "note": "[Al with 1 OH] → [vacancy] + AlF₂(OH). Its own record lists a doubt.", "r²SCAN+rVV10": 5.02, "HSE06-D3(BJ)": 4.81, "rev-vdW-DF2": 4.18, "RPBE": 2.5, "ωB97M-V": 4.86}, {"member": "fluorinated β-Ga₂O₃(010), with 11.6 F per nm²", "note": "[Ga with 1 OH] → [vacancy] + GaF₂(OH). In r²SCAN+rVV10 the vacancy can heal by 1.2 eV. The whole face can rebuild to a lower form.", "r²SCAN+rVV10": 5.22, "HSE06-D3(BJ)": 4.64, "rev-vdW-DF2": 4.25, "RPBE": 2.42, "ωB97M-V": 5.17}, {"member": "α-AlF₃(01-12) at its fivefold site", "note": "[Al with 1 OH] → [vacancy] + AlF₂(OH). In r²SCAN+rVV10 the vacancy can heal by 0.7 eV.", "r²SCAN+rVV10": 6.06, "HSE06-D3(BJ)": 5.6, "rev-vdW-DF2": 5.16, "RPBE": 3.52, "ωB97M-V": 5.85}, {"member": "α-AlF₃(01-12) at its sixfold site", "note": "[Al with 1 OH] → [vacancy] + AlF₂(OH). In r²SCAN+rVV10 the vacancy can heal by 0.8 eV.", "r²SCAN+rVV10": 6.13, "HSE06-D3(BJ)": 5.67, "rev-vdW-DF2": 5.21, "RPBE": 3.6, "ωB97M-V": 5.91}, {"member": "α-AlF₃(01-12) with one added AlF₃ unit", "note": "[Al with 1 OH] → [vacancy] + AlF₂(OH). With 1 OH, the Al atom has moved 3.4 Å from its site.", "r²SCAN+rVV10": 3.98, "HSE06-D3(BJ)": 3.65, "rev-vdW-DF2": 3.34, "RPBE": 2.18, "ωB97M-V": 3.82}, {"member": "β-ZrF₄(100)", "note": "[Zr with 1 OH] → [vacancy] + ZrF₃(OH).", "r²SCAN+rVV10": 3.71, "HSE06-D3(BJ)": 3.36, "rev-vdW-DF2": 2.81, "RPBE": 0.87, "ωB97M-V": 3.71}, {"member": "β-ZrF₄(100) with one added ZrF₄ unit", "note": "[Zr with 1 OH] → [vacancy] + ZrF₃(OH). It starts from a rebuilt surface, 0.06 eV below the prepared one in r²SCAN+rVV10, in which the Zr atom has 6 F as neighbours. HSE06-D3(BJ), rev-vdW-DF2 and above all RPBE put the prepared surface below the rebuilt one, which shifts their values wherever only one side is rebuilt. With 1 OH, 1 of the surface's own F has gone to a new site, and that state's energy includes this, on which the methods can differ much.", "r²SCAN+rVV10": 2.47, "HSE06-D3(BJ)": 1.85, "rev-vdW-DF2": 1.57, "ωB97M-V": 2.47}]}, {"quantity": "the energy of the whole removal from this site, in eV", "methods_and_checks": ["A model of a step in thermal atomic layer etching. Materials and reagents are varied systematically, so this pair needn't be a known or workable etch. Each value is the energy of its equation's right side less the left, so a large positive one is a very unfavourable step. What isn't in square brackets is a gas. Each gas is the one written molecule, though some would condense or form dimers, as those of Al and Ga do strongly. Plane-wave PAW DFT, with no zero-point terms. Learned potentials proposed the structures, r²SCAN+rVV10 converged them, and any other method is a single point on those. RPBE has no dispersion term, so can put a state that dispersion binds, as it does a large adsorbed molecule, far too high. This sort missed our check against the temperatures at which chlorosilanes and TiCl₄ begin to etch fluoride powders, which tests only an order. Over 17 cases, the energy of an atom's whole removal from one flat face in r²SCAN+rVV10 put 28 of 38 like pairs (74%) in the measured order, where the mark was 75% and chance gives 50%. Those cases rest on seven slabs, and no other ligand or sort of surface was tested. With two or more ligands on the atom, one search alone can miss a far lower form. "], "members": [{"member": "GaF₃(01-12) at its fivefold site", "note": "[surface] + H₂O → [vacancy] + GaF₂(OH) + HF. In r²SCAN+rVV10 the vacancy can heal by 1.1 eV.", "r²SCAN+rVV10": 4.93, "HSE06-D3(BJ)": 4.38, "rev-vdW-DF2": 3.88, "RPBE": 2.46, "ωB97M-V": 4.71}, {"member": "HfF₄(100)", "note": "[surface] + H₂O → [vacancy] + HfF₃(OH) + HF.", "r²SCAN+rVV10": 4.14, "HSE06-D3(BJ)": 3.68, "rev-vdW-DF2": 3.17, "RPBE": 1.34, "ωB97M-V": 4.13}, {"member": "InF₃(01-12)", "note": "[surface] + H₂O → [vacancy] + InF₂(OH) + HF.", "r²SCAN+rVV10": 5.1, "HSE06-D3(BJ)": 4.62, "rev-vdW-DF2": 4.05, "RPBE": 2.73, "ωB97M-V": 4.91}, {"member": "LaF₃(0001)", "note": "[surface] + H₂O → [vacancy] + LaF₂(OH) + HF.", "r²SCAN+rVV10": 7.02, "HSE06-D3(BJ)": 6.55, "rev-vdW-DF2": 6.0, "RPBE": 3.77, "ωB97M-V": 7.18}, {"member": "LiF(100)", "note": "[surface] + H₂O → [vacancy] + Li(OH) + HF.", "r²SCAN+rVV10": 4.95, "HSE06-D3(BJ)": 4.98, "rev-vdW-DF2": 4.54, "RPBE": 4.01, "ωB97M-V": 4.82}, {"member": "MgF₂(110)", "note": "[surface] + H₂O → [vacancy] + MgF(OH) + HF. In r²SCAN+rVV10 the vacancy can heal by 1.0 eV.", "r²SCAN+rVV10": 6.87, "HSE06-D3(BJ)": 6.6, "rev-vdW-DF2": 6.09, "RPBE": 5.07, "ωB97M-V": 6.6}, {"member": "ScF₃(100) at its fivefold site", "note": "[surface] + H₂O → [vacancy] + ScF₂(OH) + HF. In r²SCAN+rVV10 the vacancy can heal by 0.5 eV. Its own record lists a doubt.", "r²SCAN+rVV10": 5.64, "HSE06-D3(BJ)": 6.09, "rev-vdW-DF2": 5.36, "RPBE": 5.19, "ωB97M-V": 5.65}, {"member": "SnF₄(001)", "note": "[surface] + H₂O → [vacancy] + SnF₃(OH) + HF.", "r²SCAN+rVV10": 4.78, "HSE06-D3(BJ)": 4.22, "rev-vdW-DF2": 3.47, "RPBE": 1.69, "ωB97M-V": 4.49}, {"member": "ZnF₂(110)", "note": "[surface] + H₂O → [vacancy] + ZnF(OH) + HF. In r²SCAN+rVV10 the vacancy can heal by 0.7 eV.", "r²SCAN+rVV10": 4.31, "HSE06-D3(BJ)": 3.87, "rev-vdW-DF2": 3.35, "RPBE": 2.12, "ωB97M-V": 4.15}, {"member": "fluorinated bixbyite In₂O₃(111), with 3.4 F per nm²", "note": "[surface] + H₂O → [vacancy] + InF₂(OH) + HF.", "r²SCAN+rVV10": 6.89, "HSE06-D3(BJ)": 6.38, "rev-vdW-DF2": 5.74, "RPBE": 4.12, "ωB97M-V": 6.91}, {"member": "fluorinated monoclinic HfO₂(-111), with 18.3 F per nm²", "note": "[surface] + H₂O → [vacancy] + HfF₃(OH) + HF. It starts from a rebuilt surface, 1.19 eV below the prepared one in r²SCAN+rVV10, in which the Hf atom has already come out onto the surface, 6.3 Å from its site, and has 6 F as neighbours. An O and an F have also traded sites 8 Å from that atom, which gives 0.2 eV of that gain. The whole face can rebuild to a lower form. Its own record lists a doubt.", "r²SCAN+rVV10": 3.27, "HSE06-D3(BJ)": 3.04, "rev-vdW-DF2": 2.67, "RPBE": 1.56, "ωB97M-V": 3.31}, {"member": "fluorinated monoclinic ZrO₂(-111), with 18.0 F per nm²", "note": "[surface] + H₂O → [vacancy] + ZrF₃(OH) + HF. It starts from a rebuilt surface, 0.85 eV below the prepared one in r²SCAN+rVV10, in which the Zr atom has already come out onto the surface, 6.4 Å from its site, and has 6 F as neighbours. An O and an F have also traded sites 8 Å from that atom, which gives 0.2 eV of that gain. The whole face can rebuild to a lower form. Its own record lists a doubt.", "r²SCAN+rVV10": 3.18, "HSE06-D3(BJ)": 2.94, "rev-vdW-DF2": 2.6, "RPBE": 1.45, "ωB97M-V": 3.18}, {"member": "fluorinated wurtzite ZnO(10-10), with 11.9 F per nm²", "note": "[surface] + H₂O → [vacancy] + ZnF(OH) + HF. Around the vacancy, 1 of the surface's own O has changed site. That state's energy includes this, on which the methods can differ much. The whole face can rebuild to a lower form.", "r²SCAN+rVV10": 3.05, "HSE06-D3(BJ)": 2.87, "rev-vdW-DF2": 2.47, "RPBE": 1.7, "ωB97M-V": 2.97}, {"member": "fluorinated α-Al₂O₃(0001), with 10.2 F per nm²", "note": "[surface] + H₂O → [vacancy] + AlF₂(OH) + HF. It starts from a rebuilt surface, 0.97 eV below the prepared one in r²SCAN+rVV10, in which the Al atom has moved 5.5 Å and has 3 F and 3 O as neighbours. Its own record lists a doubt.", "r²SCAN+rVV10": 4.91, "HSE06-D3(BJ)": 4.72, "rev-vdW-DF2": 4.33, "RPBE": 3.32, "ωB97M-V": 4.74}, {"member": "fluorinated α-Al₂O₃(0001), with 15.3 F per nm²", "note": "[surface] + H₂O → [vacancy] + AlF₂(OH) + HF. Its own record lists a doubt.", "r²SCAN+rVV10": 5.31, "HSE06-D3(BJ)": 5.03, "rev-vdW-DF2": 4.44, "RPBE": 2.91, "ωB97M-V": 5.1}, {"member": "fluorinated β-Ga₂O₃(010), with 11.6 F per nm²", "note": "[surface] + H₂O → [vacancy] + GaF₂(OH) + HF. In r²SCAN+rVV10 the vacancy can heal by 1.2 eV. The whole face can rebuild to a lower form.", "r²SCAN+rVV10": 5.14, "HSE06-D3(BJ)": 4.5, "rev-vdW-DF2": 4.13, "RPBE": 2.39, "ωB97M-V": 5.07}, {"member": "α-AlF₃(01-12) at its fivefold site", "note": "[surface] + H₂O → [vacancy] + AlF₂(OH) + HF. In r²SCAN+rVV10 the vacancy can heal by 0.7 eV.", "r²SCAN+rVV10": 6.15, "HSE06-D3(BJ)": 5.66, "rev-vdW-DF2": 5.2, "RPBE": 3.69, "ωB97M-V": 5.9}, {"member": "α-AlF₃(01-12) at its sixfold site", "note": "[surface] + H₂O → [vacancy] + AlF₂(OH) + HF. In r²SCAN+rVV10 the vacancy can heal by 0.8 eV.", "r²SCAN+rVV10": 6.21, "HSE06-D3(BJ)": 5.73, "rev-vdW-DF2": 5.25, "RPBE": 3.78, "ωB97M-V": 5.96}, {"member": "α-AlF₃(01-12) with one added AlF₃ unit", "note": "[surface] + H₂O → [vacancy] + AlF₂(OH) + HF.", "r²SCAN+rVV10": 3.96, "HSE06-D3(BJ)": 3.62, "rev-vdW-DF2": 3.29, "RPBE": 2.27, "ωB97M-V": 3.75}, {"member": "β-ZrF₄(100)", "note": "[surface] + H₂O → [vacancy] + ZrF₃(OH) + HF.", "r²SCAN+rVV10": 3.98, "HSE06-D3(BJ)": 3.58, "rev-vdW-DF2": 3.07, "RPBE": 1.21, "ωB97M-V": 3.97}, {"member": "β-ZrF₄(100) with one added ZrF₄ unit", "note": "[surface] + H₂O → [vacancy] + ZrF₃(OH) + HF. It starts from a rebuilt surface, 0.06 eV below the prepared one in r²SCAN+rVV10, in which the Zr atom has 6 F as neighbours. HSE06-D3(BJ), rev-vdW-DF2 and above all RPBE put the prepared surface below the rebuilt one, which shifts their values wherever only one side is rebuilt.", "r²SCAN+rVV10": 2.62, "HSE06-D3(BJ)": 2.02, "rev-vdW-DF2": 1.71, "ωB97M-V": 2.59}]}, {"quantity": "the energy of the whole removal from the bulk crystal, in eV", "methods_and_checks": ["A model of a step in thermal atomic layer etching. Materials and reagents are varied systematically, so this pair needn't be a known or workable etch. Each value is the energy of its equation's right side less the left, so a large positive one is a very unfavourable step. What isn't in square brackets is a gas. Each gas is the one written molecule, though some would condense or form dimers, as those of Al and Ga do strongly. Plane-wave PAW DFT, with no zero-point terms. Learned potentials proposed the structures, r²SCAN+rVV10 converged them, and any other method is a single point on those. RPBE has no dispersion term, so can put a state that dispersion binds, as it does a large adsorbed molecule, far too high. This sort missed our check against the temperatures at which chlorosilanes and TiCl₄ begin to etch fluoride powders, which tests only an order. Over 17 cases, the energy of an atom's whole removal from one flat face in r²SCAN+rVV10 put 28 of 38 like pairs (74%) in the measured order, where the mark was 75% and chance gives 50%. Those cases rest on seven slabs, and no other ligand or sort of surface was tested. With two or more ligands on the atom, one search alone can miss a far lower form. "], "members": [{"member": "GaF₃(01-12) at its fivefold site", "note": "[Ga's share of the crystal] + H₂O → GaF₂(OH) + HF. It doesn't depend on the face.", "r²SCAN+rVV10": 3.1, "HSE06-D3(BJ)": 2.68, "rev-vdW-DF2": 2.36, "RPBE": 1.32, "ωB97M-V": 2.91}, {"member": "HfF₄(100)", "note": "[Hf's share of the crystal] + H₂O → HfF₃(OH) + HF. It doesn't depend on the face.", "r²SCAN+rVV10": 3.22, "HSE06-D3(BJ)": 2.83, "rev-vdW-DF2": 2.45, "RPBE": 1.02, "ωB97M-V": 3.22}, {"member": "InF₃(01-12)", "note": "[In's share of the crystal] + H₂O → InF₂(OH) + HF. It doesn't depend on the face.", "r²SCAN+rVV10": 3.91, "HSE06-D3(BJ)": 3.54, "rev-vdW-DF2": 3.14, "RPBE": 2.18, "ωB97M-V": 3.74}, {"member": "LaF₃(0001)", "note": "[La's share of the crystal] + H₂O → LaF₂(OH) + HF. It doesn't depend on the face.", "r²SCAN+rVV10": 5.28, "HSE06-D3(BJ)": 5.08, "rev-vdW-DF2": 4.61, "RPBE": 3.1, "ωB97M-V": 5.41}, {"member": "LiF(100)", "note": "[Li's share of the crystal] + H₂O → Li(OH) + HF. It doesn't depend on the face.", "r²SCAN+rVV10": 3.79, "HSE06-D3(BJ)": 3.88, "rev-vdW-DF2": 3.48, "RPBE": 3.1, "ωB97M-V": 3.69}, {"member": "MgF₂(110)", "note": "[Mg's share of the crystal] + H₂O → MgF(OH) + HF. It doesn't depend on the face.", "r²SCAN+rVV10": 5.04, "HSE06-D3(BJ)": 4.88, "rev-vdW-DF2": 4.49, "RPBE": 3.74, "ωB97M-V": 4.82}, {"member": "ScF₃(100) at its fivefold site", "note": "[Sc's share of the crystal] + H₂O → ScF₂(OH) + HF. It doesn't depend on the face. Its own record lists a doubt.", "r²SCAN+rVV10": 4.36, "HSE06-D3(BJ)": 4.26, "rev-vdW-DF2": 3.85, "RPBE": 3.1, "ωB97M-V": 4.34}, {"member": "SnF₄(001)", "note": "[Sn's share of the crystal] + H₂O → SnF₃(OH) + HF. It doesn't depend on the face.", "r²SCAN+rVV10": 2.35, "HSE06-D3(BJ)": 1.92, "rev-vdW-DF2": 1.66, "RPBE": 0.52, "ωB97M-V": 2.16}, {"member": "ZnF₂(110)", "note": "[Zn's share of the crystal] + H₂O → ZnF(OH) + HF. It doesn't depend on the face.", "r²SCAN+rVV10": 3.14, "HSE06-D3(BJ)": 2.86, "rev-vdW-DF2": 2.43, "RPBE": 1.56, "ωB97M-V": 3.02}, {"member": "α-AlF₃(01-12) at its fivefold site", "note": "[Al's share of the crystal] + H₂O → AlF₂(OH) + HF. It doesn't depend on the face.", "r²SCAN+rVV10": 3.88, "HSE06-D3(BJ)": 3.56, "rev-vdW-DF2": 3.27, "RPBE": 2.27, "ωB97M-V": 3.69}, {"member": "α-AlF₃(01-12) at its sixfold site", "note": "[Al's share of the crystal] + H₂O → AlF₂(OH) + HF. It doesn't depend on the face.", "r²SCAN+rVV10": 3.88, "HSE06-D3(BJ)": 3.56, "rev-vdW-DF2": 3.27, "RPBE": 2.27, "ωB97M-V": 3.69}, {"member": "α-AlF₃(01-12) with one added AlF₃ unit", "note": "[Al's share of the crystal] + H₂O → AlF₂(OH) + HF. It doesn't depend on the face.", "r²SCAN+rVV10": 3.88, "HSE06-D3(BJ)": 3.56, "rev-vdW-DF2": 3.27, "RPBE": 2.27, "ωB97M-V": 3.69}, {"member": "β-ZrF₄(100)", "note": "[Zr's share of the crystal] + H₂O → ZrF₃(OH) + HF. It doesn't depend on the face.", "r²SCAN+rVV10": 3.12, "HSE06-D3(BJ)": 2.76, "rev-vdW-DF2": 2.39, "RPBE": 0.94, "ωB97M-V": 3.1}, {"member": "β-ZrF₄(100) with one added ZrF₄ unit", "note": "[Zr's share of the crystal] + H₂O → ZrF₃(OH) + HF. It doesn't depend on the face.", "r²SCAN+rVV10": 3.12, "HSE06-D3(BJ)": 2.76, "rev-vdW-DF2": 2.39, "RPBE": 0.94, "ωB97M-V": 3.1}], "agreement": {"margin": 0.03, "all methods but RPBE": {"on_each_member's_sign": {"agree": 14, "disagree": 0}, "on_each_pair's_order": {"agree": 75, "disagree": 9, "too_close_to_tell": 7}}, "all methods": {"on_each_member's_sign": {"agree": 14, "disagree": 0}, "on_each_pair's_order": {"agree": 70, "disagree": 14, "too_close_to_tell": 7}}, "HSE06-D3(BJ) against r²SCAN+rVV10": {"on_each_member's_sign": {"agree": 14, "disagree": 0}, "on_each_pair's_order": {"agree": 75, "disagree": 4, "too_close_to_tell": 12}, "mean_difference": -0.281, "mean_absolute_difference_as_percent_of_the_mean_size": 7.9, "mean_absolute_difference_in_changes_between_members_as_percent_of_their_mean_size": 17.2}, "rev-vdW-DF2 against r²SCAN+rVV10": {"on_each_member's_sign": {"agree": 14, "disagree": 0}, "on_each_pair's_order": {"agree": 75, "disagree": 4, "too_close_to_tell": 12}, "mean_difference": -0.644, "mean_absolute_difference_as_percent_of_the_mean_size": 17.3, "mean_absolute_difference_in_changes_between_members_as_percent_of_their_mean_size": 15.0}, "ωB97M-V against r²SCAN+rVV10": {"on_each_member's_sign": {"agree": 14, "disagree": 0}, "on_each_pair's_order": {"agree": 77, "disagree": 0, "too_close_to_tell": 14}, "mean_difference": -0.106, "mean_absolute_difference_as_percent_of_the_mean_size": 3.4, "mean_absolute_difference_in_changes_between_members_as_percent_of_their_mean_size": 12.9}, "RPBE against r²SCAN+rVV10": {"on_each_member's_sign": {"agree": 14, "disagree": 0}, "on_each_pair's_order": {"agree": 70, "disagree": 7, "too_close_to_tell": 14}, "mean_difference": -1.7, "mean_absolute_difference_as_percent_of_the_mean_size": 45.6, "mean_absolute_difference_in_changes_between_members_as_percent_of_their_mean_size": 53.2}}}]}